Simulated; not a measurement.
{"formula": "Sr3LaTa3O12", "space_group": "R3m", "property": "phonon spectrum", "method": {"name": "harmonic phonons by finite displacements in r²SCAN", "program": "Our DFT code for the forces and phonopy 4.13 for the interpolation, with our own scripts for the force constants and sums", "known_error": "In our tests of r²SCAN, 11 of 136 crystals with a measured structure had an imaginary mode, and in 7 crystals whose lowest mode was at 20i to 73i cm⁻¹, VASP's lay within 9 cm⁻¹ of it."}, "notes": ["The force constants are from frozen waves at 4 distinct wavevectors, on a superlattice that is at least 11 Å across.", "The LO–TO splitting is from Born charges and ε∞ found by perturbation theory in our DFT code with r²SCAN.", "The zone's boundary is listed only where a wave doubles the cell.", "The dispersion's lines are in the reciprocal axes of the conventional cell, and run from Γ up to the wave that doubles the primitive cell. A point with * is interpolated, which is least sure for the lowest branches, and can make a real mode imaginary. At ζ = 0 the longitudinal modes have their shift for that direction.", "A negative frequency is an imaginary one.", "Wavevectors q are in the reciprocal axes of the conventional cell.", "The values leave out spin–orbit coupling.", "The remaining notes are on the crystal's structure and ground state.", "In a wide-gap oxide of Ti, V, Nb, Ta, Mo or W, the gap in r²SCAN is typically 0 to 15% below the measured edge of absorption, by our tests.", "With spin–orbit coupling a gap in r²SCAN is usually too narrow, so it needn't be nearer the real one than the gap without."], "caution": "Some of these results are doubtful; see the notes after them.", "structure": {"cell": {"a": 5.638, "c": 27.169}, "sites": [["Sr", "3a", 0, 0, 0], ["Sr", "3a", 0, 0, 0.1495], ["Sr", "3a", 0, 0, 0.5722], ["La", "3a", 0, 0, 0.4277], ["Ta", "3a", 0, 0, 0.2852], ["Ta", "3a", 0, 0, 0.7091], ["Ta", "3a", 0, 0, 0.8616], ["O", "9b", 0.1628, 0.8372, 0.4951], ["O", "9b", 0.1663, 0.8337, 0.9103], ["O", "9b", 0.1666, 0.8334, 0.3261], ["O", "9b", 0.1693, 0.8307, 0.7418]], "relaxed_in": "r²SCAN", "starting_structure": "a calculated one from the Materials Project"}, "values": {"has_imaginary_modes": true, "most_imaginary_frequency_cm-1": -168, "most_imaginary_at": "Γ", "highest_frequency_cm-1": 895, "optical_frequencies_at_gamma_cm-1": [-168, -72, -72, 19, 19, 54, 87, 87, 105, 105, 112, 115, 118, 118, 121, 131, 131, 136, 159, 159, 159, 184, 205, 205, 224, 232, 247, 247, 260, 263, 263, 286, 286, 297, 297, 394, 394, 424, 424, 424, 430, 453, 583, 583, 606, 606, 624, 624, 624, 670, 670, 813, 866, 895], "frequencies_at_zone_boundary_cm-1": {"q = (0, 0, 3/2)": [-157, -92, -92, -66, -27, -27, 49, 49, 82, 88, 88, 100, 100, 107, 118, 121, 121, 126, 128, 145, 145, 153, 153, 173, 187, 216, 216, 229, 233, 234, 234, 247, 247, 267, 267, 347, 347, 371, 371, 404, 425, 429, 429, 435, 454, 581, 581, 608, 608, 623, 623, 670, 670, 774, 828, 861, 895], "q = (1/2, 0, 1/2)": [-111, -21, 63, 69, 79, 90, 92, 95, 99, 102, 104, 109, 110, 113, 122, 122, 145, 151, 157, 160, 163, 176, 184, 186, 209, 216, 235, 240, 241, 257, 261, 267, 274, 314, 320, 334, 352, 364, 365, 374, 394, 404, 420, 441, 457, 554, 566, 582, 607, 622, 630, 674, 729, 772, 838, 854, 866], "q = (0, 1/2, 1)": [-101, -33, 64, 65, 83, 91, 93, 96, 97, 103, 105, 109, 112, 115, 118, 121, 127, 141, 149, 159, 166, 175, 177, 196, 203, 214, 217, 223, 253, 272, 272, 298, 299, 313, 316, 324, 325, 347, 362, 383, 397, 413, 418, 449, 455, 553, 569, 572, 600, 624, 634, 674, 728, 772, 836, 851, 868]}, "dispersion_cm-1": {"(ζ, 0, 0)": {"ζ = 0": [-168, -72, -70, 0, 0, 0, 19, 54, 64, 87, 99, 105, 107, 112, 115, 118, 120, 121, 131, 136, 154, 159, 159, 162, 184, 205, 224, 232, 247, 247, 260, 262, 263, 284, 286, 297, 297, 382, 394, 401, 424, 424, 424, 430, 453, 583, 605, 606, 620, 624, 624, 658, 670, 779, 813, 866, 895], "ζ = 3/4*": [-136, -71, 24, 52, 58, 68, 75, 91, 96, 100, 105, 111, 112, 116, 119, 122, 128, 132, 137, 148, 152, 156, 160, 172, 195, 224, 224, 236, 240, 242, 255, 269, 271, 289, 291, 319, 335, 359, 375, 399, 414, 417, 427, 438, 455, 568, 576, 601, 603, 627, 629, 673, 686, 780, 822, 859, 888], "ζ = 3/2": [-101, -33, 64, 65, 83, 91, 93, 96, 97, 103, 105, 109, 112, 115, 118, 121, 127, 141, 149, 159, 166, 175, 177, 196, 203, 214, 217, 223, 253, 272, 272, 298, 299, 313, 316, 324, 325, 347, 362, 383, 397, 413, 418, 449, 455, 553, 569, 572, 600, 624, 634, 674, 728, 772, 836, 851, 868]}, "(ζ, ζ, 0)": {"ζ = 0": [-168, -72, -70, 0, 0, 0, 19, 54, 64, 87, 99, 105, 107, 112, 115, 118, 120, 121, 131, 136, 154, 159, 159, 162, 184, 205, 224, 232, 247, 247, 260, 262, 263, 284, 286, 297, 297, 382, 394, 401, 424, 424, 424, 430, 453, 583, 605, 606, 620, 624, 624, 658, 670, 779, 813, 866, 895], "ζ = 1/3*": [-61, -31, 66, 74, 83, 99, 100, 100, 104, 106, 108, 110, 112, 115, 117, 123, 138, 153, 156, 163, 169, 170, 175, 193, 209, 229, 237, 242, 255, 262, 275, 281, 300, 304, 317, 333, 339, 351, 357, 360, 397, 410, 416, 449, 455, 556, 578, 584, 603, 612, 628, 662, 750, 760, 847, 849, 852], "ζ = 1/2": [-101, -33, 64, 65, 83, 91, 93, 96, 97, 103, 105, 109, 112, 115, 118, 121, 127, 141, 149, 159, 166, 175, 177, 196, 203, 214, 217, 223, 253, 272, 272, 298, 299, 313, 316, 324, 325, 347, 362, 383, 397, 413, 418, 449, 455, 553, 569, 572, 600, 624, 634, 674, 728, 772, 836, 851, 868]}, "(0, 0, ζ)": {"ζ = 0": [-168, -72, -72, 0, 0, 0, 19, 19, 54, 87, 87, 105, 105, 114, 118, 118, 118, 122, 131, 131, 159, 159, 159, 164, 185, 205, 205, 225, 232, 247, 247, 263, 263, 286, 286, 297, 297, 394, 394, 402, 424, 424, 425, 437, 453, 583, 583, 606, 606, 624, 624, 670, 670, 784, 813, 867, 895], "ζ = 3/4*": [-163, -85, -85, -27, -25, -25, 45, 45, 50, 88, 88, 102, 102, 112, 118, 120, 120, 122, 137, 137, 149, 157, 157, 167, 186, 210, 210, 230, 231, 241, 241, 257, 257, 268, 268, 326, 326, 385, 385, 403, 425, 427, 427, 436, 454, 582, 582, 607, 607, 624, 624, 670, 670, 778, 821, 864, 895], "ζ = 3/2": [-157, -92, -92, -66, -27, -27, 49, 49, 82, 88, 88, 100, 100, 107, 118, 121, 121, 126, 128, 145, 145, 153, 153, 173, 187, 216, 216, 229, 233, 234, 234, 247, 247, 267, 267, 347, 347, 371, 371, 404, 425, 429, 429, 435, 454, 581, 581, 608, 608, 623, 623, 670, 670, 774, 828, 861, 895]}}, "density_of_states": {"bin_width_cm-1": 50, "percent_of_modes": [1, 10, 18, 9, 8, 8, 6, 6, 6, 2, 0, 5, 5, 2, 1, 2, 2, 3], "percent_imaginary": 4.0}, "mean_frequency_cm-1": null, "zero_point_energy_meV_per_atom": null, "vibrational_entropy_J_per_K_mol_atoms": null, "isochoric_heat_capacity_J_per_K_mol_atoms": null}, "ground_state": {"method": "r²SCAN", "program": "our DFT code", "energy_above_hull_meV_per_atom": 33, "magnetic_order": "none"}, "notes_on_the_results": {"notes": ["There are imaginary modes at 4 of the 4 wavevectors that were calculated. The lowest calculated mode is 168i cm⁻¹ at Γ. It has 100% of its kinetic energy on O, and moves the atoms mostly perpendicular to c. O moves furthest. So the crystal would distort at 0 K, unless zero-point motion prevents it. Heat can make such a structure stable, which harmonic phonons can't show.", "The optical frequencies at Γ are without the shift of the longitudinal modes, which takes none above the highest.", "The sums over the modes don't count as values, since they need every mode to be real. With every imaginary mode, which is 4.0% of all, taken as a real one of the same size, the sums over the zone give a mean frequency of 311 cm⁻¹, a zero-point energy of 57.8 meV per atom, and at 298 K an entropy of 25.2 and a heat capacity of 20.0 J/(K·mol of atoms). The lowest gap in the spectrum runs from 457 to 553 cm⁻¹."]}, "run_times": {"this_property": ["Our DFT code, r²SCAN single point, 31 runs (19 atoms, 32 k-points): 8 to 18 s each on 4 vCPUs (AMD EPYC), summing to 6.0 min.", "Our DFT code, r²SCAN single point, 83 runs (38 atoms, 16 k-points): 9 to 19 s each on 16 vCPUs (AMD EPYC), summing to 19 min.", "Our DFT code, r²SCAN DFPT permittivity and Born charges with their ground state (19 atoms, 32 k-points, further k-points of its own for the field's response): 14 s on 16 vCPUs (AMD EPYC).", "phonopy, phonon spectrum and thermal properties from given force constants (19 atoms): 17 s on 4 vCPUs (Intel Xeon).", "phonopy, phonon density of states from given force constants (19 atoms): 8 s on 4 vCPUs (Intel Xeon).", "phonopy, phonon dispersion from given force constants (19 atoms): 2 s on 4 vCPUs (Intel Xeon).", "Together these used 5.6 vCPU-hours."]}}